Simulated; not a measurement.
{"formula": "MgHfPt", "space_group": "P4/nmm", "property": "plasma frequency and Fermi velocity", "method": {"name": "r²SCAN", "program": "The DFT code and BoltzTraP2 26.3.1", "known_error": "In our tests on 28 metals, its plasma frequencies missed the measured ones by 13% in the median and were mostly too high, most of all in the magnets Fe and FeSn, at 1.7 and 2.6 times the measured."}, "notes": ["BoltzTraP2 interpolated the bands from 175 irreducible k-points. The sums over the Fermi surface are at 300 K, without spin–orbit coupling. The plasma frequency is Drude's, unscreened. All electrons are taken to have one mean free path λ, which isn't calculated. Correlations that make electrons heavier are left out."], "caution": "The crystal's structure or ground state is in some doubt; see the notes after the results.", "structure": {"origin_choice": 2, "cell": {"a": 3.906, "c": 7.406}, "sites": [["Mg", "2a", 0.75, 0.25, 0], ["Hf", "2c", 0.25, 0.25, 0.358], ["Pt", "2c", 0.25, 0.25, 0.7198]], "relaxed_in": "r²SCAN", "starting_structure": "a calculated one from the Alexandria database"}, "values": {"plasma_frequency_eV": 4.42, "rms_fermi_velocity_1e5_m_per_s": 4.91, "resistivity_times_mean_free_path_1e-16_ohm_m2": 13.3, "lowest_plasma_frequency_eV": 3.31, "highest_plasma_frequency_eV": 4.88, "resistivity_times_mean_free_path_along_best_axis_1e-16_ohm_m2": 11.0, "resistivity_times_mean_free_path_along_worst_axis_1e-16_ohm_m2": 22.9}, "ground_state": {"method": "r²SCAN", "program": "dft", "energy_above_hull_meV_per_atom": 66, "magnetic_order": "none"}, "notes_on_the_results": {"notes": ["The plasma frequency is 4.88 eV in the ab plane and 3.31 along c, with a root mean square of 4.42. On their own k-mesh, these sums have 0.58 states per eV and atom at the Fermi level.", "The resistivity times λ is 11.0 × 10⁻¹⁶ Ω m² in the ab plane and 22.9 along c, with a harmonic mean of 13.3.", "The remaining notes are on the crystal's structure and ground state.", "The crystal lies 66 meV per atom above another structure of this formula, one built by analogy with a form of CaPtGa, in space group Pnma."]}, "run_times": {"this_property": ["r²SCAN single point with band energies, 2 runs (6 atoms, 384 k-points): 15 s (bands at 75 k-points) and 18 s (bands at 175 k-points) on 4 vCPUs (Intel Xeon).", "r²SCAN single point with band energies (6 atoms, 384 k-points, bands at 320 k-points): 7 s on 16 vCPUs (AMD EPYC).", "BoltzTraP2, band interpolation and Boltzmann transport, 2 runs (6 atoms, 4 bands): 5 s (175 irreducible k-points) and 7 s (75 irreducible k-points) on 4 vCPUs (Intel Xeon).", "Together these used 4.9 vCPU-minutes."]}}